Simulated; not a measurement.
{"material": "amorphous SiO₂/largely crystalline HfO₂ with an oxide layer of Tm, at 3.6×10¹⁴ cations/cm²", "family": "thinner and thicker dipole layers between amorphous silica and largely crystalline hafnia", "design": {"dopant": "Tm", "codopant": null, "share": 50, "cations": 4}, "added_cations_1e14_per_cm2": {"Tm": 3.63}, "method": "Learned potentials made this structure. NEP89 quenched the two films, and PET-MAD relaxed them, and then, with every mass set to 25 u, melted the middle of the stack at 5000 K, held it at 3200 K for 4.5 ps, cooled it to 1400 K in 9 ps and then to 100 K, and relaxed it. r²SCAN in our DFT code at 500 eV (PAW, Γ point, dipole correction) then relaxed it for up to 12 steps, towards 0.12 eV/Å. Atoms tagged 0 stayed where the potentials put them, and those tagged 2 moved as one body. The undoped stacks' and crystalline oxides' values were calculated beforehand in our DFT code, with the same PAW files. A threshold shift is the vacuum step of a blank, which is the same stack with a layer of HfO₂, less this stack's. The learned potential is poor for open 4f shells, so it melted Lu in place of Tm, and only the DFT relaxation tells the two apart. There Tm is trivalent, with its 4f electrons held in the core, so their levels are left out of the gap. The blank's layer has as many cations as this one. What HSE06 adds to the blank is taken from a blank with eight. No cell was tested for whether bonds still join the silica to the hafnia.", "check_against_measurements": "At this dose the method failed its check. With La, Al and Y, mean shifts from the blank were 0.165 V off, where predicting no shift gives 0.166, though the three came out in the measured order. From the stack with no layer, which wasn't the check's zero, they were 0.05 V off. The measured values were interpolated or scaled from other doses, and the other elements and quantities are unchecked at this one. No measured shift was compared for Tm.", "limits": "There is no silicon channel, gate metal or fixed charge, and the layer was put at the interface by hand. The potentials have no explicit long-range electrostatics. PET-MAD's energies favour large dipoles more than r²SCAN's do, so it probably exaggerates differences between layers. The slab's free faces can set its gap. The melt's height is fixed by an assumed volume for each oxide, which the added thickness mostly repeats.", "note": "This is one small glass. Its step scatters from glass to glass by 0.6 to 1.2 V, depending on the layer, so only the mean of many is a prediction. A state's shares are as our DFT code divides it among the atoms, and another division would give other shares.", "caution": "Some of these results are doubtful; see the notes after them.", "zero_of_the_shifts": "The blank only adds HfO₂ to HfO₂, which should shift nothing, yet its vacuum step lies 0.21 ± 0.05 V from that of the stack with no layer, for an unknown cause. So the zero of these shifts is unsure by about that much, and those from the blank were mostly more negative than the measured ones. This layer's mean shift is negative from the blank and positive from the stack with no layer, so the calculation doesn't show which way it moves a threshold.", "threshold_shift_of_all_cells_V": {"mean": -0.012, "standard_error": 0.068, "cells": 128, "mean_from_the_stack_with_no_layer": 0.201}, "r2SCAN": {"vacuum_step_hafnia_less_silica_eV": -1.332, "slab_gap_eV": 4.245, "highest_filled_state_shares": {"Si": 0.0, "O": 0.94, "Hf": 0.02, "Tm": 0.04}, "lowest_empty_state_shares": {"Si": 0.0, "O": 0.4, "Hf": 0.6, "Tm": 0.0}, "threshold_shift_V": 0.151, "largest_force_left_eV_per_angstrom": 0.101, "dopants": {"Tm": {"effective_coordination_number": 4.33, "oxygen_bond_angstrom": 2.151, "share_of_its_oxygens_on_Si": 0.62, "share_of_its_oxygens_on_Hf": 0.38}}, "Si_O_Si_bridges": 42, "oxygens_on_one_Si": 12, "O_O_bonds": 0}, "structure_from_the_learned_potentials": {"cell_angstrom": [10.5, 10.5, 28.0], "elements": "Si O O O O O O O O O Si Si O Si O O O O O Si O O Si Si Si O O Si O O O O O Si Si Si Si O O O Si O Si O O Si O Si O O O O O O O Si Si O O Si O Si Si O O Si O O O O O Si Hf Hf O Hf Hf O O O Hf O Hf O O O O O O O O O O O Hf Hf O O O O O O O O O O O Hf O O O Hf O Hf Hf O Hf O O Hf O Hf Hf O O Hf O O Hf O O Hf Hf O Hf O O O Hf O Hf O O Hf Tm O O O O O Tm O Tm Tm", "tags": "0100100000001111101000011001101000111101010101101010101100100110000111101112121222122222222111221122211212211212121112121222111221112121111212211111111111", "positions_angstrom": [[1.001, 0.464, 6.385], [0.279, 1.027, 10.384], [0.733, 9.462, 5.758], [10.414, 1.648, 6.044], [0.564, 9.001, 10.269], [9.079, 9.995, 8.722], [3.467, 5.588, 7.597], [7.79, 6.24, 5.397], [2.524, 7.428, 5.772], [0.857, 7.606, 7.71], [3.625, 1.691, 6.849], [9.263, 5.832, 5.98], [1.56, 2.559, 13.029], [4.829, 10.056, 11.957], [3.219, 5.106, 12.525], [8.894, 4.681, 12.308], [7.021, 6.41, 11.86], [1.061, 4.887, 7.947], [0.219, 10.093, 14.93], [0.24, 6.236, 8.34], [2.949, 3.075, 7.335], [9.174, 3.035, 8.077], [0.988, 7.881, 6.108], [10.28, 5.501, 12.752], [2.287, 5.224, 11.21], [4.939, 6.402, 5.449], [7.831, 2.153, 6.019], [9.149, 0.113, 14.364], [10.375, 6.48, 9.86], [4.55, 7.909, 7.529], [0.784, 4.678, 11.679], [6.599, 3.22, 8.077], [0.977, 0.293, 7.991], [2.572, 4.368, 8.21], [7.493, 4.872, 11.436], [0.101, 10.344, 9.333], [0.606, 7.509, 10.873], [7.471, 8.873, 10.546], [10.41, 6.859, 5.387], [5.029, 2.123, 10.222], [3.802, 6.824, 6.564], [8.25, 2.475, 10.356], [9.294, 2.764, 6.453], [7.729, 4.854, 9.825], [5.089, 1.95, 6.181], [6.434, 7.745, 11.106], [2.732, 4.4, 9.859], [7.906, 3.385, 9.054], [8.364, 9.349, 13.797], [3.947, 0.714, 8.082], [4.406, 2.693, 12.914], [9.305, 6.053, 7.604], [9.754, 1.123, 13.242], [6.349, 5.993, 7.559], [1.992, 9.36, 16.716], [5.518, 2.349, 11.791], [7.565, 9.588, 9.053], [6.233, 4.165, 5.622], [5.43, 7.379, 14.863], [6.339, 5.727, 5.952], [6.504, 0.295, 8.827], [4.999, 0.72, 9.336], [1.023, 8.738, 15.458], [2.498, 0.951, 5.937], [7.126, 8.416, 8.034], [6.422, 2.822, 6.49], [9.533, 4.225, 5.727], [10.36, 7.091, 12.288], [5.602, 7.176, 9.84], [2.13, 6.866, 10.986], [6.466, 3.696, 11.913], [5.906, 7.376, 8.264], [1.61, 2.894, 18.477], [9.006, 2.842, 18.511], [7.282, 1.71, 18.377], [8.798, 7.011, 22.184], [5.277, 8.354, 18.474], [1.795, 8.265, 20.6], [3.492, 10.176, 12.793], [1.798, 0.291, 20.794], [3.547, 9.678, 21.083], [5.297, 8.266, 20.602], [7.32, 5.352, 17.228], [0.05, 5.861, 22.608], [3.547, 3.054, 22.555], [8.798, 5.539, 20.798], [0.048, 8.301, 22.556], [5.296, 3.015, 20.598], [7.043, 3.053, 22.554], [7.047, 8.304, 22.559], [3.549, 0.614, 22.608], [3.497, 9.477, 18.936], [1.505, 6.459, 17.448], [5.922, 0.787, 12.2], [3.548, 4.426, 21.083], [0.048, 9.676, 21.086], [0.068, 4.15, 19.061], [8.929, 4.005, 16.904], [0.048, 3.053, 22.553], [7.046, 0.614, 22.613], [1.798, 3.016, 20.598], [0.04, 8.974, 18.848], [10.43, 7.652, 15.858], [3.548, 5.864, 22.611], [3.808, 7.052, 18.074], [8.797, 8.266, 20.602], [5.299, 0.29, 20.794], [3.002, 3.449, 13.974], [5.384, 4.5, 17.038], [5.296, 5.54, 20.795], [5.236, 9.619, 16.866], [7.047, 9.676, 21.088], [2.89, 1.474, 15.187], [1.799, 7.011, 22.182], [5.364, 2.956, 18.354], [0.16, 5.265, 14.287], [7.02, 0.282, 17.006], [8.796, 0.289, 20.799], [8.01, 8.966, 16.689], [5.298, 1.761, 22.182], [7.035, 9.54, 18.953], [8.797, 1.762, 22.183], [5.297, 7.011, 22.184], [7.046, 5.865, 22.608], [3.329, 1.718, 18.252], [3.635, 0.466, 16.788], [5.37, 1.611, 16.751], [0.048, 0.614, 22.609], [1.799, 1.763, 22.182], [9.188, 6.352, 17.946], [3.538, 4.18, 18.869], [1.896, 8.198, 18.437], [7.046, 4.427, 21.083], [0.08, 1.675, 18.225], [0.048, 4.427, 21.083], [2.117, 8.32, 14.356], [7.084, 4.154, 18.955], [6.741, 7.008, 18.208], [8.688, 8.184, 18.414], [1.8, 5.541, 20.792], [10.32, 5.63, 16.335], [3.544, 8.305, 22.554], [8.797, 3.015, 20.6], [3.265, 5.324, 17.136], [1.75, 0.537, 13.577], [8.208, 6.03, 15.562], [1.635, 4.026, 16.806], [4.509, 10.061, 10.351], [8.28, 0.844, 15.554], [5.452, 8.508, 12.189], [3.742, 7.006, 13.867], [3.349, 5.22, 15.109], [7.434, 7.858, 14.903], [9.966, 2.427, 11.622]]}, "structure_after_r2SCAN": {"cell_angstrom": [10.5, 10.5, 28.0], "elements": "Si O O O O O O O O O Si Si O Si O O O O O Si O O Si Si Si O O Si O O O O O Si Si Si Si O O O Si O Si O O Si O Si O O O O O O O Si Si O O Si O Si Si O O Si O O O O O Si Hf Hf O Hf Hf O O O Hf O Hf O O O O O O O O O O O Hf Hf O O O O O O O O O O O Hf O O O Hf O Hf Hf O Hf O O Hf O Hf Hf O O Hf O O Hf O O Hf Hf O Hf O O O Hf O Hf O O Hf Tm O O O O O Tm O Tm Tm", "tags": "0100100000001111101000011001101000111101010101101010101100100110000111101112121222122222222111221122211212211212121112121222111221112121111212211111111111", "positions_angstrom": [[1.001, 0.464, 6.385], [0.368, 0.995, 10.374], [0.733, 9.462, 5.758], [10.414, 1.648, 6.044], [0.555, 8.996, 10.298], [9.079, 9.995, 8.722], [3.467, 5.588, 7.597], [7.79, 6.24, 5.397], [2.524, 7.428, 5.772], [0.857, 7.606, 7.71], [3.625, 1.691, 6.849], [9.263, 5.832, 5.98], [1.443, 2.503, 12.744], [4.844, 10.007, 11.947], [3.205, 4.995, 12.335], [8.861, 4.618, 12.261], [7.047, 6.404, 11.878], [1.061, 4.887, 7.947], [0.14, 9.736, 14.376], [0.24, 6.236, 8.34], [2.949, 3.075, 7.335], [9.174, 3.035, 8.077], [0.988, 7.881, 6.108], [10.269, 5.421, 12.621], [2.247, 5.162, 11.095], [4.939, 6.402, 5.449], [7.831, 2.153, 6.019], [9.096, -0.086, 13.961], [10.279, 6.519, 9.825], [4.55, 7.909, 7.529], [0.708, 4.655, 11.465], [6.599, 3.22, 8.077], [0.977, 0.293, 7.991], [2.572, 4.368, 8.21], [7.444, 4.814, 11.434], [0.107, 10.326, 9.324], [0.57, 7.482, 10.849], [7.492, 8.858, 10.529], [10.41, 6.859, 5.387], [4.978, 2.079, 10.251], [3.802, 6.824, 6.564], [8.207, 2.453, 10.328], [9.294, 2.764, 6.453], [7.689, 4.845, 9.829], [5.089, 1.95, 6.181], [6.469, 7.734, 11.075], [2.75, 4.305, 9.812], [7.906, 3.385, 9.054], [8.2, 9.284, 13.309], [3.947, 0.714, 8.082], [4.284, 2.63, 12.936], [9.305, 6.053, 7.604], [9.747, 1.003, 12.963], [6.349, 5.993, 7.559], [2.001, 9.119, 16.116], [5.412, 2.329, 11.838], [7.565, 9.588, 9.053], [6.233, 4.165, 5.622], [5.503, 6.824, 14.722], [6.339, 5.727, 5.952], [6.504, 0.295, 8.827], [4.996, 0.7, 9.339], [0.974, 8.441, 14.968], [2.498, 0.951, 5.937], [7.126, 8.416, 8.034], [6.422, 2.822, 6.49], [9.533, 4.225, 5.727], [10.296, 7.026, 12.245], [5.613, 7.149, 9.844], [2.081, 6.804, 10.858], [6.383, 3.683, 11.926], [5.906, 7.376, 8.264], [1.586, 2.529, 17.816], [8.935, 2.533, 17.819], [7.196, 1.426, 17.8], [8.762, 6.721, 21.5], [5.254, 8.075, 17.791], [1.758, 7.976, 19.915], [3.483, 10.009, 12.747], [1.762, 0.001, 20.11], [3.511, 9.388, 20.399], [5.261, 7.976, 19.917], [7.196, 5.125, 16.537], [0.014, 5.572, 21.923], [3.511, 2.765, 21.87], [8.761, 5.249, 20.114], [0.011, 8.011, 21.872], [5.26, 2.725, 19.914], [7.007, 2.764, 21.869], [7.01, 8.014, 21.875], [3.512, 0.324, 21.924], [3.452, 9.234, 18.254], [1.474, 6.016, 17.136], [5.875, 0.766, 12.239], [3.511, 4.136, 20.399], [0.011, 9.386, 20.402], [0.05, 3.877, 18.282], [8.83, 3.726, 16.244], [0.012, 2.763, 21.868], [7.01, 0.324, 21.928], [1.762, 2.726, 19.914], [-0.002, 8.781, 18.246], [10.481, 7.454, 15.753], [3.512, 5.574, 21.926], [3.736, 6.827, 17.543], [8.76, 7.976, 19.917], [5.263, -0.0, 20.11], [2.738, 3.291, 13.96], [5.303, 4.18, 16.421], [5.26, 5.25, 20.11], [5.182, 9.322, 16.184], [7.011, 9.386, 20.404], [2.639, 1.243, 14.837], [1.763, 6.721, 21.497], [5.336, 2.638, 17.73], [0.326, 5.036, 14.062], [6.936, -0.005, 16.422], [8.76, -0.0, 20.114], [7.932, 8.683, 16.017], [5.262, 1.471, 21.497], [7.012, 9.278, 18.268], [8.761, 1.472, 21.499], [5.261, 6.721, 21.5], [7.01, 5.575, 21.924], [3.333, 1.414, 17.735], [3.577, 0.148, 16.269], [5.307, 1.312, 16.139], [0.012, 0.324, 21.924], [1.762, 1.473, 21.497], [9.051, 6.024, 17.481], [3.515, 3.854, 18.293], [1.805, 7.916, 17.801], [7.01, 4.137, 20.399], [0.03, 1.377, 17.553], [0.012, 4.137, 20.398], [1.99, 7.854, 13.889], [7.052, 3.894, 18.265], [6.685, 6.732, 17.599], [8.697, 7.927, 17.704], [1.764, 5.251, 20.107], [10.297, 5.285, 16.066], [3.507, 8.015, 21.869], [8.76, 2.725, 19.915], [3.3, 5.089, 16.701], [1.587, 0.429, 13.106], [8.319, 5.86, 15.023], [1.82, 3.593, 16.098], [4.557, 9.995, 10.337], [8.351, 0.67, 15.201], [5.519, 8.464, 12.211], [3.81, 6.781, 13.533], [3.277, 5.14, 14.748], [7.381, 7.551, 14.226], [9.986, 2.468, 11.513]]}, "notes_on_the_results": {"known_limit": "Where our DFT code holds a lanthanide's 4f shell in the core, it uses pslibrary's PAW files with an added f projector. That projector was set by agreement with VASP, so a repeat in VASP isn't wholly independent. "}, "run_times": ["melt and quench of 2 cells with the learned potential PET-MAD, 64 runs (154 atoms): 1,906 to 5,126 s each on 4 vCPUs (AMD EPYC, Intel Xeon).", "r²SCAN relaxation in our DFT code, 128 runs (154 atoms): 114 to 823 s each on 16 vCPUs (AMD EPYC, Intel Xeon).", "HSE06 single point in our DFT code, 4 runs (154 atoms): 477 to 564 s each on 16 vCPUs (AMD EPYC)."]}